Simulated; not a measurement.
{"material": "amorphous Si₃₁Ge₂₀Te₄₉", "family": "selector and phase-change alloys", "design": {"base": "Te", "second": "Ge", "second_percent": 20, "third": "Si", "third_percent": 31, "fourth": null, "fourth_percent": 0}, "nominal_atomic_percent": {"Ge": 20.0, "Si": 31.0, "Te": 49.0}, "method": "One cell of this glass, which learned potentials quenched from the melt and DFT then relaxed. One cell's values scatter about the glass's. The melts were cooled under a load, which was chosen to bring six trial glasses near their measured densities. So fast a quench leaves more disorder than a real glass has, and the composition may really crystallise or unmix. VASP then calculated the cells in r²SCAN+rVV10 at one k-point, without spin. A cell counts as relaxed if no force is over 0.15 eV/Å. A learned potential proposes how the ions follow a strain or a field, and directions in which it slides are pinned. That can leave one cell's modulus a fifth too high. The moduli are Voigt's averages, an upper bound. Neighbours are counted within 0.4 Å of the sum of their covalent radii but not across four-membered rings, and their means are over the atoms. The mean bond length averages each kind of bond's median. The formation energy is from the elements' crystals and molecules, whose runs had their own cutoff and k-meshes, with no correction. The electrons' responses are plain r²SCAN's. The spectrum is of independent electrons on a finer mesh, with the empty bands raised by HSE06's shift. Tauc's line is fitted where α is 100,000 to 400,000 per cm. The index is at 1550 nm, from that spectrum alone. The index leaves out the defects' absorption, below the Tauc gap or under 0.25 eV in r²SCAN. A nearly gapless cell's index can be a fifth from the others'.", "check_against_measurements": {"summary": "Against measurements on chalcogenide films and glasses, this method's mean error, and its root-mean-square error in a change, were: density 3% low and 4% (32 cases, and 1 with no value); Young's modulus 14% low and 20% (32 cases); index 7% high and 11% (18 cases); dielectric constant κ 4% high and 24% (8 cases, and 2 with no value); Tauc gap 22% low and 29% (27 cases). Over amorphous materials of all sorts, they were 1% high and 2% for 50 bond lengths, and 1% high and 13% for 53 coordination numbers. Between like materials the Tauc gap did no better than predicting no change. There were too few cases to judge dielectric constant κ. No formation energy or thermal conductivity was compared.", "properties": {"density": {"bar": "met", "least_change_taken_as_resolved": "10%"}, "Young's modulus": {"bar": "missed, with an error in a change of 20%, against a bar of 13% and 44% for predicting no change", "least_change_taken_as_resolved": "22%"}, "refractive index": {"bar": "missed, with an error in a change of 11%, against a bar of 3.5% and 22% for predicting no change", "least_change_taken_as_resolved": "13%"}, "mean bond length": {"bar": "missed, with an error in a change of 2.7% among films, against a bar of 2% and 22% for predicting no change", "least_change_taken_as_resolved": "4%"}, "mean coordination number": {"bar": "missed, with an error in a change of 13% (15% among films), against a bar of 10% and 69% for predicting no change", "least_change_taken_as_resolved": "17%"}}, "failed": {"Tauc gap, between like materials": "an error in a change of 29%, against a bar of 9% and 24% for predicting no change"}}, "atoms_in_the_cell": {"Ge": 20, "Si": 31, "Te": 49}, "density_g_per_cm3": 4.416, "youngs_modulus_gpa": 24.484, "mean_coordination": 3.0, "mean_bond_length_angstrom": 2.529, "formation_energy_ev_per_atom": 0.049, "bulk_modulus_gpa": 18.971, "shear_modulus_gpa": 9.527, "failures": [], "structure_from_the_learned_potential": {"cubic_cell_side_angstrom": 14.673, "positions_angstrom": {"Ge": [[6.822, 13.39, 8.96], [1.425, 5.957, 11.377], [13.779, 8.432, 11.274], [9.799, 3.842, 14.54], [9.268, 2.635, 10.841], [9.949, 2.391, 3.184], [9.476, 5.687, 1.56], [11.381, 2.482, 1.206], [5.122, 5.855, 13.17], [13.077, 1.314, 11.239], [9.854, 11.483, 6.596], [9.182, 7.991, 7.954], [11.571, 11.646, 12.993], [13.242, 9.04, 4.495], [10.045, 6.51, 11.183], [10.514, 4.305, 12.225], [4.032, 11.976, 7.085], [12.891, 3.793, 11.82], [2.08, 2.264, 7.688], [5.087, 14.472, 13.685]], "Si": [[7.59, 2.913, 14.212], [0.204, 12.706, 2.736], [0.162, 0.889, 0.696], [13.432, 14.468, 7.533], [6.38, 2.791, 1.532], [7.385, 0.631, 13.797], [3.185, 2.66, 14.076], [7.193, 6.538, 1.786], [5.493, 10.245, 9.53], [4.412, 6.828, 11.11], [6.195, 7.477, 14.549], [3.292, 4.963, 14.466], [5.532, 2.429, 5.73], [14.26, 3.877, 13.784], [11.969, 0.396, 9.248], [7.809, 1.355, 2.718], [8.126, 8.015, 11.226], [1.976, 9.855, 4.686], [13.304, 11.61, 9.86], [11.217, 13.481, 4.095], [6.281, 3.858, 12.53], [3.135, 11.859, 4.854], [5.84, 4.795, 2.633], [13.272, 3.97, 1.251], [13.268, 6.306, 1.844], [12.553, 0.432, 0.694], [6.121, 8.0, 9.992], [1.144, 5.568, 13.728], [12.576, 13.237, 2.173], [5.103, 9.374, 2.869], [0.994, 2.036, 13.569]], "Te": [[2.268, 4.588, 6.298], [3.392, 5.318, 2.277], [10.285, 8.904, 5.813], [10.134, 4.832, 3.934], [9.096, 9.838, 9.804], [5.801, 2.285, 8.206], [7.469, 8.538, 3.296], [13.925, 5.465, 10.016], [1.419, 13.701, 4.741], [8.219, 0.295, 11.434], [8.513, 14.156, 1.119], [6.49, 11.025, 7.274], [1.468, 13.425, 0.68], [12.559, 12.459, 6.009], [9.162, 12.099, 4.03], [11.859, 11.157, 0.987], [6.687, 7.102, 7.721], [3.326, 4.878, 9.959], [3.81, 8.188, 4.677], [11.109, 1.11, 5.061], [11.696, 14.479, 13.076], [3.051, 2.269, 5.074], [0.427, 13.017, 8.725], [11.621, 7.881, 12.702], [10.255, 2.066, 8.489], [11.123, 7.695, 1.656], [12.767, 9.355, 8.958], [0.564, 10.165, 2.575], [5.013, 11.904, 3.167], [0.416, 9.283, 6.524], [14.273, 1.961, 6.649], [4.289, 1.288, 1.282], [4.291, 9.016, 0.497], [3.048, 10.301, 8.844], [0.94, 0.803, 11.369], [0.161, 7.558, 0.192], [6.128, 11.986, 11.206], [14.133, 11.224, 12.217], [2.45, 8.369, 11.568], [4.328, 14.344, 8.227], [0.317, 2.613, 2.583], [7.319, 4.354, 10.305], [6.681, 0.374, 4.76], [14.173, 6.548, 4.159], [8.046, 8.895, 13.569], [11.047, 12.82, 9.89], [10.65, 5.998, 8.715], [6.386, 4.68, 5.083], [4.539, 1.958, 12.04]]}}, "structure_relaxed_by_dft": {"cubic_cell_side_angstrom": 14.774, "positions_angstrom": {"Ge": [[6.741, 13.591, 8.785], [1.438, 5.893, 11.467], [13.921, 8.561, 11.513], [9.827, 3.825, 14.608], [9.37, 2.643, 10.962], [10.007, 2.369, 3.191], [9.51, 5.68, 1.518], [11.418, 2.459, 1.192], [5.166, 5.897, 13.213], [13.157, 1.311, 11.404], [9.924, 11.691, 6.706], [9.26, 8.143, 8.054], [11.621, 11.669, 13.18], [13.315, 9.1, 4.403], [10.116, 6.577, 11.312], [10.6, 4.344, 12.333], [3.936, 11.932, 7.119], [12.98, 3.788, 12.027], [2.337, 2.323, 7.682], [5.114, 14.593, 13.697]], "Si": [[7.617, 2.893, 14.309], [0.193, 12.771, 2.75], [0.171, 0.92, 0.742], [13.602, 14.59, 7.711], [6.465, 2.805, 1.548], [7.42, 0.624, 13.867], [3.253, 2.68, 14.125], [7.243, 6.571, 1.744], [5.503, 10.326, 9.577], [4.453, 6.906, 11.158], [6.25, 7.501, 14.617], [3.343, 4.991, 14.518], [5.58, 2.49, 5.705], [14.383, 3.878, 13.951], [12.09, 0.4, 9.397], [7.86, 1.339, 2.74], [8.176, 8.078, 11.325], [1.943, 9.863, 4.603], [13.449, 11.696, 10.003], [11.393, 13.643, 4.179], [6.359, 3.897, 12.641], [3.125, 11.828, 4.862], [5.894, 4.829, 2.583], [13.305, 3.95, 1.267], [13.298, 6.277, 1.857], [12.664, 0.428, 0.699], [6.194, 8.092, 10.088], [1.161, 5.565, 13.838], [12.678, 13.353, 2.214], [5.125, 9.371, 2.895], [1.027, 2.051, 13.715]], "Te": [[2.293, 4.636, 6.243], [3.42, 5.262, 2.237], [10.327, 9.107, 5.917], [10.198, 4.833, 3.891], [9.181, 9.943, 9.943], [5.838, 2.568, 8.127], [7.513, 8.572, 3.263], [14.027, 5.339, 10.168], [1.422, 13.694, 4.79], [8.298, 0.3, 11.509], [8.51, 14.232, 1.101], [6.474, 11.098, 7.301], [1.497, 13.58, 0.756], [12.642, 12.601, 6.159], [9.304, 12.3, 4.109], [11.833, 11.268, 1.096], [6.778, 7.207, 7.807], [3.374, 4.96, 9.972], [3.778, 8.176, 4.655], [11.359, 1.223, 5.046], [11.731, 14.548, 13.218], [3.085, 2.318, 5.014], [0.495, 13.097, 8.875], [11.679, 7.981, 12.872], [10.342, 2.043, 8.607], [11.154, 7.688, 1.694], [12.976, 9.42, 9.139], [0.527, 10.228, 2.463], [5.025, 11.895, 3.184], [0.363, 9.384, 6.451], [14.478, 1.962, 6.842], [4.366, 1.319, 1.238], [4.304, 8.961, 0.535], [3.066, 10.127, 8.828], [0.938, 0.811, 11.523], [0.165, 7.521, 0.251], [5.994, 12.26, 11.108], [14.226, 11.301, 12.41], [2.396, 8.343, 11.693], [4.296, 14.381, 7.882], [0.225, 2.624, 2.666], [7.481, 4.421, 10.496], [6.735, 0.398, 4.792], [14.23, 6.595, 4.156], [7.959, 9.074, 13.614], [11.173, 12.899, 9.992], [10.736, 6.146, 8.814], [6.39, 4.767, 5.035], [4.594, 2.0, 12.05]]}}, "run_times": ["melt and quench on a learned NEP in LAMMPS, and an anneal on PET-MAD-S 1.6, 6 runs (100 atoms): 1,125 to 1,175 s each on 4 vCPUs (AMD EPYC).", "r²SCAN+rVV10 relaxation in VASP, 6 runs (100 atoms): 342 to 1,248 s each on 16 vCPUs (AMD EPYC, Intel Xeon).", "r²SCAN response to a field in VASP, 3 runs (100 atoms): 1,608 to 2,621 s each on 16 vCPUs (AMD EPYC, Intel Xeon).", "r²SCAN+rVV10 force constants in VASP, 3 runs (100 atoms): 417 to 682 s each on 16 vCPUs (AMD EPYC).", "r²SCAN+rVV10 elastic constants in VASP, 6 runs (100 atoms): 580 to 2,929 s each on 16 vCPUs (AMD EPYC, Intel Xeon).", "HSE06 levels in VASP, 4 runs (100 atoms): 132 to 759 s each on 16 vCPUs (AMD EPYC).", "r²SCAN optical spectrum in VASP, 4 runs (100 atoms): 408 to 900 s each on 16 vCPUs (AMD EPYC, Intel Xeon).", "r²SCAN response to a field in VASP, with no result: 6,924 s on 16 vCPUs (AMD EPYC)."]}